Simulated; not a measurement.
{"formula": "CuFeCr2O7", "space_group": "P1", "property": "band gap and magnetic moments under pressure", "method": {"name": "r²SCAN+U (U = 2.5 eV on Fe and 1 eV on Cr), from cells of slightly less and more volume with the shape and atoms relaxed, at 0 K", "program": "dft", "known_error": "In our tests of r²SCAN on nine mostly stiff crystals without moments, the gap's dE/d ln V was on average 1.0 eV from the measured one and its dE/dP 7 meV per GPa, though a soft crystal's error per GPa can be many times that, and those tests say nothing of a magnet's slopes."}, "notes": ["The remaining notes are on the crystal's structure and ground state.", "r²SCAN binds monovalent Cu in oxides too weakly against divalent Cu and the metal, by about 0.1 eV for each Cu atom in our test against measurement. So it makes Cu₂O unstable against CuO and Cu, though the real one is stable.", "r²SCAN+U can choose the wrong magnetic order, or give one to a crystal that really has none."], "caution": "Some of these results are doubtful; see the notes after them.", "values": {"gap_slope_with_pressure_meV_per_GPa": -18.8, "gap_slope_with_log_volume_eV": 1.76, "least_direct_gap_slope_with_log_volume_eV": -0.11, "log_moment_slope_with_log_volume": 0.01, "hydrostatic_bulk_modulus_GPa": 93.5}, "structure": {"cell": {"a": 4.993, "b": 5.234, "c": 5.271, "alpha": 104.91, "beta": 98.45, "gamma": 99.49}, "sites": [["Cu", "1a", 0, 0, 0], ["Fe", "1a", 0.1008, 0.5935, 0.3609], ["Cr", "1a", 0.4999, 0.4486, 0.8901], ["Cr", "1a", 0.7007, -0.0187, 0.4343], ["O", "1a", 0.2481, 0.3395, 0.0473], ["O", "1a", 0.3629, 0.58, 0.6627], ["O", "1a", 0.35, 0.8715, 0.2829], ["O", "1a", 0.6377, 0.186, 0.7621], ["O", "1a", 0.7875, 0.6945, 0.107], ["O", "1a", 0.8808, 0.2235, 0.3152], ["O", "1a", 0.9219, 0.8282, 0.6168]], "relaxed_in": "r²SCAN+U (U = 2.5 eV on Fe and 1 eV on Cr)", "starting_structure": "a calculated one from the Open Quantum Materials Database"}, "ground_state": {"method": "r²SCAN+U", "program": "dft", "energy_above_hull_meV_per_atom": 90, "band_gap_eV": 0.33, "magnetic_order": "ferrimagnetic"}, "notes_on_the_results": {"notes": ["With 1% less and more volume (steps of 0.01 in ln V), and the shape and atoms relaxed, in the same magnetic order, the pressure changes by +0.96 and −0.91 GPa, which is a bulk modulus of 93.5 GPa. Each 1% of volume changes a by 0.23%, b by 0.39% and c by 0.45%, and the angles too.", "The r²SCAN+U gap changes by −18 meV when squeezed and by +17 meV when stretched, so dE/d ln V is 1.76 eV and dE/dP is −18.8 meV per GPa.", "The least direct gap changes by 0 meV when squeezed and by −2 meV when stretched, so its dE/d ln V is −0.11 eV and its dE/dP is 1.2 meV per GPa. The two sides differ, so that slope is rough.", "The integral of the spin density's size, which is 0.80 μB per atom, changes by 0.00% when squeezed and by +0.02% when stretched, so d ln m/d ln V is 0.01. The net moment doesn't change.", "A slope of under 1 eV in the volume is within the method's error, so even its sign is unsure.", "The remaining notes are on the crystal's structure and ground state.", "The crystal's relaxation moved far from the starting structure.", "The crystal has moments on Cu, which has no U, and in our tests on such compounds the gap in r²SCAN+U was typically a third of HSE06's."]}, "run_times": {"this_property": ["r²SCAN+U relaxation in a fixed cell, 11 runs (11 atoms, 336 k-points, spin-polarised): from 33 s (2 steps) to 2.0 min (7 steps) on 16 vCPUs (AMD EPYC), summing to 14 min.", "r²SCAN+U single point with band energies, 3 runs (11 atoms, 336 k-points, spin-polarised): from 22 s (bands at 125 k-points) to 39 s (bands at 77 k-points) on 16 vCPUs (AMD EPYC), summing to 85 s.", "Together these used 4.1 vCPU-hours."]}}